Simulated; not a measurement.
{"formula": "SrMo3(BO3)4", "space_group": "P1", "property": "effective masses", "method": {"name": "r²SCAN+U without spin–orbit coupling or phonons, as the bare bands' conductivity masses, averaged over each edge's carriers at 300 K", "program": "The DFT code and BoltzTraP2 26.3.1"}, "notes": ["A carrier's mass is the harmonic mean over directions.", "The distance to the next band is the least at one k-point, among the states within 0.1 eV of the edge.", "The moments are held in their order, which a real crystal may have lost at 300 K. Another order, even of nearly the same energy, can halve or double a heavy mass.", "Values are capped at 50 mₑ. A heavier mass is only rough, and the interpolation's noise can make it far too light.", "These masses can depend strongly on the U, and with the same U two codes differed by a quarter in one of our tests. Real carriers in such a crystal may hop as small polarons, which are left out.", "The remaining notes are on the crystal's structure and ground state.", "The gap in r²SCAN+U may be too narrow, but a U on Mo or W can also open a gap in a crystal that is really a metal.", "r²SCAN+U can choose the wrong magnetic order, or give one to a crystal that really has none.", "With a U, an order of the d orbitals can distort a crystal far more than it really does."], "caution": "Some of these results are doubtful; see the notes after them.", "values": {"electron_mass_mₑ": 46, "electron_masses_by_direction_mₑ": {"at 3° from [110]": 20, "at 3° from [1−10]": "over 50", "at 2° from the normal to the ab plane": "over 50"}, "electron_density_of_states_mass_mₑ": 16, "effective_density_of_conduction_states_at_300_K_per_cm3": 1.6e+21, "distance_to_the_next_conduction_band_of_its_spin_eV": 1.14, "hole_mass_mₑ": 13, "hole_masses_by_direction_mₑ": {"at 2° from [1−10]": 5.8, "at 3° from [110]": 29, "at 2° from the normal to the ab plane": 41}, "hole_density_of_states_mass_mₑ": 13, "effective_density_of_valence_states_at_300_K_per_cm3": 1.2e+21, "distance_to_the_next_valence_band_of_its_spin_eV": 0.04}, "structure": {"cell": {"a": 6.252, "b": 6.254, "c": 6.315, "alpha": 103.46, "beta": 102.97, "gamma": 103.09}, "sites": [["Sr", "1a", 0, 0, 0], ["Mo", "1a", 0.0044, 0.5495, 0.4474], ["Mo", "1a", 0.4509, 0.9985, 0.5551], ["Mo", "1a", 0.5583, 0.4411, 0.9992], ["B", "1a", 0.0598, 0.5001, 0.9404], ["B", "1a", 0.4995, 0.9401, 0.062], ["B", "1a", 0.5048, 0.4975, 0.4998], ["B", "1a", 0.9463, 0.0553, 0.5019], ["O", "1a", 0.0345, 0.6207, 0.7919], ["O", "1a", 0.0883, 0.9134, 0.5036], ["O", "1a", 0.2276, 0.3925, 0.9805], ["O", "1a", 0.3655, 0.6368, 0.5005], ["O", "1a", 0.3772, 0.965, 0.2103], ["O", "1a", 0.5114, 0.0912, 0.9268], ["O", "1a", 0.512, 0.364, 0.646], ["O", "1a", 0.6079, 0.7726, 0.0223], ["O", "1a", 0.6389, 0.4894, 0.3533], ["O", "1a", 0.8002, 0.039, 0.6316], ["O", "1a", 0.9076, 0.4884, 0.0762], ["O", "1a", 0.9646, 0.1997, 0.3716]], "relaxed_in": "r²SCAN+U (U = 2.7 eV on Mo)", "starting_structure": "a calculated one from the Alexandria database"}, "ground_state": {"method": "r²SCAN+U", "program": "dft", "energy_above_hull_meV_per_atom": 53, "magnetic_order": "antiferromagnetic"}, "notes_on_the_results": {"notes": ["Electrons: 20.2 mₑ at 3° from [110], 89 at 3° from [1−10] and 230 at 2° from the normal to the ab plane, with a harmonic mean of 46.1. Their density-of-states mass, with all bands and valleys, is 15.7 mₑ. At the edge's own wavevector, the next band of its spin lies 1.19 eV higher. Among the states within 0.1 eV of the edge, that vertical distance falls to about 1.14 eV.", "The magnetic cell is twice as large as the crystal's primitive cell. That folds the bands, so the next band can be the same one, brought from another wavevector.", "The remaining notes are on the crystal's structure and ground state.", "The crystal's structure is within 0.1 Å of space group C2.", "The crystal's relaxation began in space group R32 with 20 atoms in the primitive cell, and didn't keep that symmetry.", "Against the structure on which the magnetic orders were first compared, the lowest one's relaxation shifts atoms by up to 0.11 Å.", "A U works against bonds between atoms of Mo or W, and favours moments in their place. In this crystal, atoms of Mo or W have moments, and their polyhedra share edges or faces. Not all such neighbours really bond. But if these do, their moments, their couplings and the gap may be false, and a form with shorter bonds may be more stable. An oxide may also seem much more stable than it is: of 36 with such moments, the U lowered the energy above the hull in 28, and by over 100 meV per atom in 11."], "on_the_method": {"known_error": "We have no test on magnets or on bands as narrow as its electrons' and holes', whose masses depend strongly on the functional and the U, and whose real carriers often hop as small polarons."}}, "run_times": {"this_property": ["r²SCAN+U single point with band energies, 6 runs (40 atoms, 100 k-points, spin-polarised): from 76 s (bands at 1 k-point) to 6.9 min (bands at 320 k-points) on 16 vCPUs (AMD EPYC), summing to 23 min.", "BoltzTraP2, band interpolation and Boltzmann transport (40 atoms, 14 bands, 342 irreducible k-points): 6 s on 4 vCPUs (Intel Xeon).", "Together these used 6.1 vCPU-hours."]}}